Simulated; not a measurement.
{"formula": "BaMn2P2", "space_group": "I4/mmm", "property": "the elastic constants, and the bulk, shear and Young's moduli", "method": {"name": "small strains, starting from the crystal as relaxed in revPBE", "program": "our DFT code", "run_in": "revPBE", "as_run": ["Our DFT code strained the relaxed crystal, in revPBE."], "in_general": "The cell is strained slightly along each independent direction, its atoms are relaxed, and the elastic constants are read from the stresses, in the ground state's own method and magnetic order. The moduli are Hill's means for a dense polycrystal at 0 K. They say how a perfect crystal gives at first, and nothing of when it yields or breaks. Our DFT code, VASP or ABINIT gives the forces and stresses, and our own scripts fit the constants to them. Outside our DFT code they also relax the atoms, and they correct VASP's stress for its cutoff."}, "notes": ["Our DFT code strained the relaxed crystal, in revPBE."], "values": {"bulk_modulus_in_GPa": 50, "shear_modulus_in_GPa": 35, "Young's_modulus_in_GPa": 85}, "structure": {"cell": {"a": 4.001, "c": 13.002}, "sites": [["Ba", "2a", 0, 0, 0], ["Mn", "4d", 0, 0.5, 0.25], ["P", "4e", 0, 0, 0.3516]], "relaxed_in": "revPBE", "starting_structure": "a measured one from the Crystallography Open Database"}, "notes_on_the_results": {"notes": ["Elastic constants in GPa (atoms relaxed under strains of about 1%, x along a and y in the plane of a and b): C₁₁ = 115, C₁₂ = 14.4, C₁₃ = 27.3, C₃₃ = 83.2, C₄₄ = 28.6, C₆₆ = 41.9.", "A polycrystal, by Hill's mean: bulk modulus 49.9 GPa, shear modulus 35.2 GPa, Young's modulus 85.5 GPa, Poisson's ratio 0.21."]}, "run_times": {"this_calculation": ["Our DFT code, revPBE relaxation in a fixed cell for the elastic constants, 5 runs (5 atoms, 17×17×17 k-mesh, spin-polarised): from 35 s (1 step) to 9.3 min (4 steps) on 16 vCPUs, summing to 16 min."]}}